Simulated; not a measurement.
{"step": "Ni(dmap)2* → Ni(dmap)* + dmap*", "abbreviations": {"dmap": "1-dimethylamino-2-propoxide, C5H12NO"}, "face": "Ni(111)", "about": "Part of a network of reactions for the thermal atomic layer deposition of Ni on itself. The slab was cut from the crystal at rev-vdW-DF2's lattice (a = 3.497 Å), and is 6.1 Å thick, with its lowest 50% of atoms held. It's a magnet in rev-vdW-DF2, with up to 0.7 μB on an atom, and the learned potentials that proposed its structures take no spin. In rev-vdW-DF2's tests of this slab with Cl, CO and an adatom, a finer k-mesh than the energies' moved an energy of adsorption by up to 0.01 eV (0.8%), a wider cell (where the site was the same) by 0.007 eV (0.4%), and more held layers by 0.01 eV (0.6%), where the percentages are of those energies' mean size. r²SCAN+rVV10 makes the clean slab a stronger magnet than rev-vdW-DF2 does (0.81 μB an atom against 0.65), and can stand apart on it: counted from CH₄ and H₂, it puts a C atom 0.48 eV higher, against at most 0.13 on the pure metals without spin.", "method": "Plane-wave PAW DFT in our DFT code. rev-vdW-DF2 made the structures and vibrations, from starts that learned potentials proposed, and r²SCAN+rVV10, optB88-vdW and RPBE are single points on those structures. optB88-vdW is close kin to rev-vdW-DF2, so their agreement shows little, and RPBE has no dispersion, so it binds large fragments too weakly. A star marks what is adsorbed. Each fragment is alone in its cell on a clean face, where a film that grows is crowded and rough. Energies are electronic, with no zero-point energy unless they say so. The slab is Ni100, with its lowest 50 atoms held, in a cell of 1.32 nm² by 25 Å, with a dipole correction. Its k-mesh is 2×2 shifted for structures and 2×2 shifted for energies, which are extrapolated from a Gaussian smearing of 0.2 eV. Each energy had a search for lower electronic states. rev-vdW-DF2's also tested for a magnet, and the other methods have spin only where it found one. Wavenumbers are with the slab held still, so by the reduced mass the stretch of a bond to one of its atoms is too low, by up to about half where that atom is much the lighter. Reactants and products are each at their lowest found, and apart, from runs that aren't among those timed here. For a metal complex that any cycle doses, a whole silane, H2, O2, O3 and N2O, that is only among the forms in which it lands from the gas. Free molecules and solids were relaxed in rev-vdW-DF2 too, in cells and meshes of their own, and each method has one cutoff for them and the slab. Atoms count as bonded within 1.22 times the sum of their covalent radii plus 0.1 Å, and hollows of different stacking aren't told apart.", "search": "The learned potential PET-MAD began 32 scans, and refined the lowest. Another learned potential climbed from 32 copies of the lowest tops. DFT tried 2 of the lowest paths, and a lower one may exist. Moves between sites and conformers are taken to be faster than the step. One calculator jumped between all these structures, which is the likely cause of any warning on its trajectory's energy.", "known_errors": ["Against 15 barriers of small molecules on Ru, Rh, Ir and NiAl, derived from measurements (three are those of functionals that match molecular beams, one of them RPBE), the mean absolute error was 0.41 eV (46% of the mean size) in rev-vdW-DF2, 0.50 (55%) in r²SCAN+rVV10, 0.35 (39%) in optB88-vdW and 0.16 (18%) in RPBE. On average rev-vdW-DF2 put the 7 from the gas 0.56 eV (77%) too low, the 5 splittings on the surface 0.29 eV (31%) too low and the 3 recombinations 0.28 eV (22%) too high. In rev-vdW-DF2, 29 differences between them of over 0.2 eV (0.87 on average) were 58% off, and 86% had the right sign. So rev-vdW-DF2 missed our pass mark (0.2 eV and 25%, with differences under 50% off and 85% right in sign). RPBE met it. Trends between faces are barely tested. No measured case had a halogen, a precursor or a large ligand, or was on Mo or a silicide.", "In all 26 whole reactions that were checked against tabulated enthalpies (of metal halides, carbonyls and RuO₄), all four methods put the way from the gaseous precursor to the film too far uphill, by a mean 1.6 to 1.9 eV a molecule (47% to 57% of the mean size). Their spread doesn't show this error, and how it's shared among the steps is unknown.", "A random 162 steps were searched again on PET-MAD alone, about three times as hard and from another seed. In rev-vdW-DF2 its top was over 0.1 eV lower (about 14% of a typical barrier) in 24, and that much higher in 11. Only 10 of the lower ones were converged saddles that lead to the products, and those were at most 0.5 eV lower.", "As a test of the program alone, VASP made r²SCAN+rVV10 single points on the same structures for 1099 steps of smaller fragments without spin. Its barriers differed from our DFT code's by a mean 0.004 eV (0.6% of their mean size), and by at most 0.03."], "outcome": "The top is a saddle that was converged on DFT's forces, with a negative curvature along its mode. DFT relaxations from its two sides gave the structures before and after it. Those could stop at 0.05 eV/Å, so either may be a shelf and no true minimum. It's the highest point of a path of several stages, not all of which DFT followed. The reactants are still whole on both sides of this saddle, so it only changes how they're bound. A further search went on from there towards the products, and its top lies 0.26 eV lower in rev-vdW-DF2.", "top_above_the_reactants_eV": {"rev-vdW-DF2": 0.83, "r²SCAN+rVV10": 0.71, "optB88-vdW": 0.82, "RPBE": 0.77, "range": "0.12 eV, 15% of their mean size (0.12 eV without RPBE)"}, "top_above_the_free_molecule_eV": {"rev-vdW-DF2": -1.45, "r²SCAN+rVV10": -2.27, "optB88-vdW": -1.71, "RPBE": 0.99, "range": "3.26 eV, 203% of their mean size (0.82 eV without RPBE)", "signs": "differ, but only by RPBE's"}, "reaction_energy_eV": {"rev-vdW-DF2": -0.45, "r²SCAN+rVV10": -0.58, "optB88-vdW": -0.4, "RPBE": -0.57, "range": "0.18 eV, 36% of their mean size (0.18 eV without RPBE)", "signs": "agree"}, "rates": {"about": "By transition-state theory, at kT/h over the highest in free energy of the top and the two sides, with no tunnelling, diffusion or count of equivalent paths. Where two fragments meet, a constant is per site, and is to be multiplied by both coverages. The adsorbate's atoms vibrate harmonically on a rigid slab, with imaginary modes and those under 50 cm⁻¹ raised to that, which understates the entropy of what is loosely bound.", "°C": [200, 300, 400], "forward": {"rev-vdW-DF2_zero_point_change_to_the_top_eV": -0.02, "rev-vdW-DF2_prefactor_over_the_top_at_300_°C_per_s": "6.0e+12", "log10_rate_constant_per_s": {"rev-vdW-DF2": [4.1, 5.7, 6.8], "r²SCAN+rVV10": [5.4, 6.7, 7.7], "optB88-vdW": [4.2, 5.8, 6.8], "RPBE": [4.7, 6.2, 7.2], "range": [1.3, 1.0, 0.9], "range_without_RPBE": [1.3, 1.0, 0.9]}}, "backward": {"rev-vdW-DF2_zero_point_change_to_the_top_eV": -0.06, "rev-vdW-DF2_prefactor_over_the_top_at_300_°C_per_s": "3.6e+12", "log10_rate_constant_per_s": {"rev-vdW-DF2": [-0.4, 1.9, 3.5], "r²SCAN+rVV10": [-0.5, 1.8, 3.4], "optB88-vdW": [0.2, 2.4, 3.9], "RPBE": [-1.1, 1.3, 3.0], "range": [1.3, 1.1, 0.9], "range_without_RPBE": [0.7, 0.6, 0.5]}}, "from_the_gas": {"about": "Of an ideal gas that is trapped at every collision, and then either leaves or takes this step, on 15 sites a nm².", "collisions_per_site_and_s_at_10_Pa": [5000.0, 4500.0, 4200.0], "log10_chance_per_collision": {"rev-vdW-DF2": [0.0, 0.0, 0.0], "r²SCAN+rVV10": [0.0, 0.0, 0.0], "optB88-vdW": [0.0, 0.0, 0.0], "RPBE": [-15.9, -14.0, -12.6], "range": [15.9, 14.0, 12.6], "range_without_RPBE": [0.0, 0.0, 0.0]}}}, "in_rev-vdW-DF2": {"apart": {"Ni(dmap)2*": "Ni to 2 Ni; O to 1 Ni (×2)", "Ni(dmap)*": "Ni to 3 Ni; O to 1 Ni", "dmap*": "O to 3 Ni; N to 1 Ni"}, "along_the_path": {"before": {"eV_against_the_top_on_the_structures_mesh": -0.83, "parting_Ni1–N31_Å": 2.3, "bonded": "Ni to 2 Ni; O to 1 Ni (×2)"}, "top": {"eV_against_the_top_on_the_structures_mesh": 0.0, "parting_Ni1–N31_Å": 2.22, "bonded": "Ni to 3 Ni; O to 1 Ni (×2)"}, "after": {"eV_against_the_top_on_the_structures_mesh": -0.15, "parting_Ni1–N31_Å": 2.19, "bonded": "Ni to 3 Ni; O to 1 Ni; O to 2 Ni"}}, "at_the_top": {"bonds_to_the_slab_Å": {"Ni1–Ni(s)": [2.41, 2.44, 2.62], "O8–Ni(s)": [1.98], "O27–Ni(s)": [1.91]}, "own_bonds_Å": {"C2–C6": 1.52, "Ni1–O8": 1.96, "C6–O8": 1.43, "C6–C9": 1.53, "Ni1–N12": 2.27, "C9–N12": 1.48, "N12–C13": 1.47, "N12–C17": 1.48, "C21–C25": 1.53, "C25–O27": 1.42, "C25–C28": 1.53, "Ni1–N31": 2.22, "C28–N31": 1.48, "N31–C32": 1.48, "N31–C36": 1.48}, "bader_charge_e": -0.36, "bader_charges_e": {"Ni1": 0.63, "C2": 0.01, "C6": 0.5, "O8": -1.01, "C9": 0.3, "N12": -0.94, "C13": 0.31, "C17": 0.28, "C21": 0.01, "C25": 0.51, "O27": -1.02, "C28": 0.3, "N31": -0.93, "C32": 0.27, "C36": 0.31}, "work_function_eV": {"clean": 5.34, "with_it": 3.56}, "d_band_centre_of_the_bonded_atoms_when_clean_eV": -1.46, "moment_of_the_cell_μB": {"clean": 64.57, "with_it": 65.4}, "largest_move_of_a_slab_atom_Å": 0.27, "wavenumbers_cm-1": "155i 51 54 60 68 93 108 118 121 130 144 163 176 186 194 198 201 208 220 235 243 249 262 284 287 305 339 351 371 393 418 462 476 480 500 513 521 531 563 822 825 830 841 893 898 903 913 991 993 998 1002 1028 1038 1055 1061 1072 1074 1098 1103 1139 1142 1156 1163 1221 1225 1249 1258 1261 1270 1294 1304 1330 1332 1348 1350 1367 1372 1398 1404 1406 1409 1411 1414 1418 1419 1425 1427 1430 1435 1442 1451 1458 1466 2660 2673 2846 2849 2855 2877 2885 2890 2901 2906 2907 2911 2973 2975 2982 2995 2998 3000 3002 3005 3007 3016 3062 3077", "structure_Å": "Ni1 0.00 0.00 2.05; C2 2.71 -2.87 3.43; H3 3.42 -3.03 2.60; H4 3.15 -2.15 4.13; H5 2.56 -3.84 3.93; C6 1.39 -2.34 2.88; H7 0.99 -3.09 2.16; O8 1.61 -1.10 2.20; C9 0.37 -2.14 4.00; H10 0.14 -3.12 4.47; H11 0.81 -1.49 4.77; N12 -0.88 -1.51 3.50; C13 -1.69 -0.97 4.61; H14 -2.05 -1.80 5.26; H15 -1.12 -0.28 5.23; H16 -2.56 -0.45 4.20; C17 -1.72 -2.53 2.86; H18 -1.16 -3.03 2.05; H19 -2.02 -3.31 3.59; H20 -2.62 -2.07 2.43; C21 -2.65 3.69 3.31; H22 -2.26 4.53 3.91; H23 -3.26 4.11 2.49; H24 -3.30 3.06 3.93; C25 -1.51 2.86 2.72; H26 -0.89 3.55 2.09; O27 -2.07 1.83 1.92; C28 -0.65 2.33 3.87; H29 -0.37 3.18 4.52; H30 -1.27 1.64 4.46; N31 0.58 1.61 3.47; C32 1.55 2.56 2.89; H33 1.80 3.35 3.63; H34 1.14 3.05 1.99; H35 2.47 2.02 2.60; C36 1.25 1.08 4.67; H37 0.57 0.46 5.26; H38 2.11 0.48 4.36; H39 1.60 1.91 5.31; Ni(s) -1.62 1.01 0.25; Ni(s) -0.45 -1.14 -0.02; Ni(s) 0.82 1.01 -0.01; Ni(s) 2.03 -1.14 0.27"}}, "notes": ["Whatever has over nine atoms other than H is in a wider cell than the rest. Each energy is taken against its own cell's clean slab.", "In RPBE the reactant lies above the free molecule at this structure, so that method's rates here mean little."], "run_times": ["a search for a fragment's poses with the learned potential PET-MAD (139 atoms): 2,435 s on 16 vCPUs (AMD EPYC).", "a search for a step's saddles with the learned potential PET-MAD, 2 runs (139 atoms): 2,439 to 4,476 s each on 16 vCPUs (AMD EPYC, Intel Xeon).", "rev-vdW-DF2 search for a saddle and its ends in our DFT code, with the learned potential PET-MAD choosing the steps, 2 runs (139 atoms): 3,790 to 3,946 s each on 16 vCPUs (AMD EPYC).", "rev-vdW-DF2 relaxation of a slab in our DFT code (100 atoms): 535 s on 16 vCPUs (Intel Xeon).", "rev-vdW-DF2 single point on a slab in our DFT code, with a search for lower electronic states, 3 runs (100 to 139 atoms): 339 to 577 s each on 16 vCPUs (AMD EPYC, Intel Xeon).", "r²SCAN+rVV10 single point on a slab in our DFT code, with a search for lower electronic states, 2 runs (100 to 139 atoms): 732 to 1,081 s each on 16 vCPUs (AMD EPYC, Intel Xeon).", "optB88-vdW single point on a slab in our DFT code, with a search for lower electronic states, 2 runs (100 to 139 atoms): 439 to 526 s each on 16 vCPUs (AMD EPYC, Intel Xeon).", "RPBE single point on a slab in our DFT code, with a search for lower electronic states, 2 runs (100 to 139 atoms): 331 to 389 s each on 16 vCPUs (AMD EPYC, Intel Xeon).", "searches for saddles and their ends with a learned potential, and not DFT (139 atoms): 24 s on one shared H100.", "rev-vdW-DF2 force constants of an adsorbate by finite differences in our DFT code, 7 runs (139 atoms): 1,352 to 2,389 s each on 16 vCPUs (AMD EPYC, Intel Xeon)."]}